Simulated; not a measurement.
{"material": "amorphous Pr₀.₈B₀.₂O₁.₅ on monolayer WS₂", "family": "amorphous insulators on monolayer channels", "design": {"channel": "WS2", "host": "Pr", "guest": "B", "share": 0.2, "nitrogen": 0}, "what": "one periodic stack of amorphous Pr₀.₈B₀.₂O₁.₅ and monolayer WS₂, with two interfaces", "formula": "Pr35W12B9H8O70S24", "method": "A stack is periodic, with one perfect trigonal prismatic sheet of 12 formula units between the two faces of a film of the insulator. The film was melted and quenched alone by the learned potential PET-MAD, with every mass set to 25 u, and four hydrogens on each face, which extra anions balance (two H₂O in an oxide). Restraints kept it within 21 Å, the anions apart, and each hydrogen on an anion near its face. That potential, with D3's dispersion, laid the sheet on the film and set the stack's height. Then r²SCAN+rVV10 relaxed its atoms for up to about eight steps at Γ, and r²SCAN at one other k-point lined up the sheet and the film's middle by the potentials at their atoms. The insulator's edges are medians over 6 cells of the glass alone, which PET-MAD quenched and r²SCAN relaxed. They are from PBE0 with 1/ε∞ of exact exchange, in one snapshot of PET-MAD's zero-point and 300 K vibrations. The sheet is cut from the 2H crystal, as r²SCAN+rVV10 relaxes that. Its edges are the free sheet's in HSE06, each moved as spin–orbit coupling moves r²SCAN's. The code is our DFT code, but for the crystal, the spin–orbit shifts and the glass's ε∞, which are VASP's.", "check_against_measurements": {"summary": "This method failed its check, against 20 barriers for holes by photoemission on MoS₂ and WS₂ of one or more layers. A change of insulator was 1.31 eV off (root mean square), where 0.5 was allowed and predicting no change gives 1.28. The values were 1.0 eV off, and the worst, one each of TiO₂ and ZnO, 2.5 eV. Three changes of channel on silica were 0.95 eV off, against 0.57. Six conduction edges by internal photoemission were from 0.4 eV too low to 1.4 eV too high. These figures are from before hydrogen was tethered to the anions in the melt. The channel's gap, which the barrier for electrons subtracts, is unchecked, as are the density, the permittivity and the bonds.", "properties": {}}, "known_limit": "Where our DFT code holds a lanthanide's 4f shell in the core, it uses pslibrary's PAW files with an added f projector. That projector was set by agreement with VASP, so a repeat in VASP isn't wholly independent.", "caveats": ["The barriers rest on the dipoles of the film's faces, which the potential and the assumed amount of hydrogen set, and the standard errors leave that out. The potential feels no long-range field, and nothing keeps a film unpolarised. So a stack's barriers are for the film's middle, between faces whose own can differ by 2 eV. An insulator that is grown on a sheet may meet it quite differently, and its screening of the sheet's gap isn't included.", "A stack has a gap if r²SCAN gives it over 0.3 eV at its one k-point. The others are averaged in, and the mean is unsound if they are the majority.", "The learned potential treated Pr as La. DFT has Pr with its 4f shell in the core, so the edges leave out any 4f levels.", "By our own rule, a cell is partly crystallised if its cations' strongest Bragg peak is over half a perfect crystal's. Glassy ones have 0.15 to 0.4 of it, and some lie between.", "The hybrid's gaps of these glasses can miss those of real films by about 2 eV either way. Silica's is 9.9 eV against a measured 8.9 (Afanas'ev and Stesmans, 2000).", "The quick quench leaves defects in some films, such as molecules of water, or silicon with under four anions."], "this_stack": {"electron_barrier_ev": 3.439, "hole_barrier_ev": -0.063, "r2scan_gap_at_one_k_point_ev": 1.246}, "mean_of_all_stacks": {"electron_barrier_ev": 3.317, "hole_barrier_ev": 0.06, "percent_with_a_gap": 100.0}, "partly_crystallised": false, "strongest_bragg_peak_of_the_cations": 0.215, "closest_pair_across_without_hydrogen": {"atoms": "S–O", "angstrom": 3.0}, "hydrogens_on_no_anion": 0, "oxygens_with_two_or_more_hydrogens": 0, "quench_ps": 15.3, "structure_from_learned_potential": {"lattice_angstrom": [[10.97, 0.0, 0.0], [-5.485, 9.5, 0.0], [0.0, 0.0, 25.521]], "sites_fractional": [["W", 0.1511, 0.6762, 0.0601], ["S", 0.817, 0.3446, 0.0012], ["S", 0.8162, 0.3418, 0.1215], ["W", 0.3173, 0.01, 0.0595], ["S", 0.9837, 0.6766, 0.9994], ["S", 0.9847, 0.6777, 0.1216], ["W", 0.1505, 0.1766, 0.0602], ["S", 0.8184, 0.8433, 0.9978], ["S", 0.8173, 0.845, 0.1212], ["W", 0.317, 0.5106, 0.0599], ["S", 0.9856, 0.1783, 0.9987], ["S", 0.9821, 0.175, 0.1214], ["W", 0.4816, 0.8417, 0.0574], ["S", 0.15, 0.5091, 0.9988], ["S", 0.1512, 0.5105, 0.1217], ["W", 0.4831, 0.3428, 0.0603], ["S", 0.1499, 0.0101, 0.9987], ["S", 0.1513, 0.01, 0.121], ["W", 0.6514, 0.6791, 0.0595], ["S", 0.3171, 0.3432, 0.9989], ["S", 0.317, 0.3445, 0.1214], ["W", 0.8189, 0.0097, 0.0586], ["S", 0.4834, 0.6748, 0.9975], ["S", 0.484, 0.6795, 0.1198], ["W", 0.6484, 0.1772, 0.0594], ["S", 0.3145, 0.8425, 0.9974], ["S", 0.3189, 0.8438, 0.1204], ["W", 0.817, 0.511, 0.0614], ["S", 0.483, 0.1775, 0.9982], ["S", 0.4841, 0.1767, 0.1214], ["W", 0.9834, 0.8438, 0.06], ["S", 0.6509, 0.5103, 0.9995], ["S", 0.6491, 0.5119, 0.1209], ["W", 0.9852, 0.3437, 0.0606], ["S", 0.6519, 0.012, 0.9971], ["S", 0.6485, 0.0078, 0.1166], ["O", 0.2987, 0.0881, 0.6248], ["Pr", 0.8252, 0.2791, 0.5993], ["B", 0.7068, 0.1569, 0.4729], ["Pr", 0.2345, 0.7639, 0.8064], ["O", 0.248, 0.2222, 0.5041], ["O", 0.5674, 0.0532, 0.4816], ["O", 0.8056, 0.1832, 0.5118], ["B", 0.4249, 0.3567, 0.8495], ["O", 0.6812, 0.842, 0.4271], ["O", 0.9117, 0.3253, 0.8993], ["O", 0.9169, 0.4922, 0.5542], ["Pr", 0.3413, 0.5663, 0.6211], ["Pr", 0.6616, 0.2252, 0.2741], ["O", 0.7242, 0.0149, 0.7209], ["O", 0.5474, 0.512, 0.299], ["Pr", 0.8187, 0.4932, 0.8985], ["Pr", 0.219, 0.9589, 0.3041], ["O", 0.0233, 0.7035, 0.4457], ["O", 0.0666, 0.5846, 0.8684], ["O", 0.0489, 0.2209, 0.2824], ["Pr", 0.9124, 0.8568, 0.4221], ["O", 0.6127, 0.1539, 0.7119], ["O", 0.4711, 0.0157, 0.2963], ["O", 0.3463, 0.2311, 0.8249], ["O", 0.2535, 0.9603, 0.5158], ["Pr", 0.1172, 0.8379, 0.6693], ["O", 0.3151, 0.9199, 0.3865], ["Pr", 0.4737, 0.3074, 0.6604], ["O", 0.3379, 0.7289, 0.4754], ["O", 0.7797, 0.4077, 0.8159], ["Pr", 0.0728, 0.2417, 0.6848], ["Pr", 0.7962, 0.4699, 0.4363], ["Pr", 0.1023, 0.0361, 0.5632], ["O", 0.5141, 0.4939, 0.6015], ["O", 0.4271, 0.477, 0.8428], ["O", 0.0068, 0.8616, 0.2401], ["O", 0.0647, 0.6348, 0.7274], ["Pr", 0.0638, 0.2809, 0.4899], ["O", 0.7778, 0.8199, 0.5865], ["O", 0.4488, 0.7443, 0.3452], ["O", 0.0228, 0.804, 0.8083], ["Pr", 0.5555, 0.1982, 0.8], ["O", 0.4125, 0.5588, 0.4689], ["Pr", 0.9617, 0.3072, 0.3531], ["Pr", 0.9545, 0.3304, 0.8091], ["O", 0.8036, 0.3977, 0.3343], ["O", 0.6402, 0.0137, 0.6027], ["O", 0.0455, 0.4467, 0.4313], ["Pr", 0.6933, 0.9119, 0.8119], ["O", 0.8498, 0.6803, 0.6739], ["B", 0.9193, 0.8068, 0.8401], ["O", 0.2694, 0.3757, 0.3668], ["O", 0.5446, 0.3175, 0.4478], ["O", 0.3142, 0.3885, 0.6845], ["O", 0.2434, 0.5312, 0.5328], ["O", 0.3907, 0.9825, 0.8536], ["O", 0.3303, 0.1791, 0.2494], ["O", 0.1218, 0.4984, 0.667], ["Pr", 0.4808, 0.4121, 0.5151], ["Pr", 0.4476, 0.0316, 0.5718], ["Pr", 0.8353, 0.6306, 0.2988], ["O", 0.5058, 0.7133, 0.6777], ["O", 0.963, 0.89, 0.3365], ["Pr", 0.5354, 0.6101, 0.3868], ["O", 0.6959, 0.7339, 0.7598], ["B", 0.7363, 0.1477, 0.7144], ["Pr", 0.4399, 0.5563, 0.7571], ["O", 0.236, 0.7388, 0.2481], ["Pr", 0.347, 0.0985, 0.4419], ["O", 0.0638, 0.1806, 0.4048], ["O", 0.0304, 0.7965, 0.5833], ["Pr", 0.8022, 0.5888, 0.7579], ["O", 0.8629, 0.2645, 0.7044], ["O", 0.7046, 0.0498, 0.2286], ["Pr", 0.7686, 0.8456, 0.6742], ["O", 0.7484, 0.4491, 0.2317], ["B", 0.5593, 0.6165, 0.2659], ["O", 0.0782, 0.6948, 0.3169], ["B", 0.192, 0.2335, 0.3796], ["B", 0.1211, 0.5494, 0.7159], ["B", 0.1508, 0.6456, 0.285], ["O", 0.0197, 0.2166, 0.5933], ["Pr", 0.7096, 0.9174, 0.5253], ["Pr", 0.1305, 0.0528, 0.7868], ["Pr", 0.4738, 0.8234, 0.2545], ["O", 0.2434, 0.1455, 0.366], ["O", 0.0461, 0.1991, 0.7768], ["O", 0.8184, 0.6816, 0.8603], ["Pr", 0.5734, 0.9667, 0.3851], ["O", 0.311, 0.8083, 0.6213], ["O", 0.7611, 0.0874, 0.3282], ["O", 0.6769, 0.7488, 0.2687], ["O", 0.5699, 0.4104, 0.7426], ["O", 0.7574, 0.6279, 0.3841], ["O", 0.9387, 0.0084, 0.4981], ["O", 0.6098, 0.2841, 0.5912], ["O", 0.1818, 0.5195, 0.7586], ["O", 0.7479, 0.2131, 0.4246], ["O", 0.7234, 0.1292, 0.8161], ["O", 0.7161, 0.5844, 0.4971], ["O", 0.4563, 0.7894, 0.781], ["O", 0.1493, 0.5269, 0.3021], ["B", 0.333, 0.608, 0.4919], ["Pr", 0.468, 0.9, 0.6941], ["Pr", 0.2816, 0.3691, 0.2736], ["O", 0.0331, 0.9988, 0.6954], ["O", 0.5347, 0.3538, 0.8844], ["Pr", 0.7891, 0.607, 0.5829], ["Pr", 0.1979, 0.6714, 0.394], ["O", 0.9184, 0.9311, 0.8424], ["O", 0.2922, 0.9403, 0.7413], ["O", 0.4448, 0.5939, 0.2364], ["Pr", 0.1259, 0.6992, 0.5276], ["Pr", 0.8833, 0.9931, 0.2735], ["H", 0.7104, 0.0543, 0.1908], ["H", 0.3317, 0.1615, 0.2125], ["H", 0.722, 0.4677, 0.1979], ["H", 0.0237, 0.8464, 0.2043], ["H", 0.8608, 0.2341, 0.9155], ["H", 0.1009, 0.5509, 0.8966], ["H", 0.4869, 0.2791, 0.91], ["H", 0.3889, 0.9863, 0.8913]]}, "structure_after_r2scan": {"lattice_angstrom": [[10.97, 0.0, 0.0], [-5.485, 9.5, 0.0], [0.0, 0.0, 25.521]], "sites_fractional": [["W", 0.0822, 0.6582, 0.0605], ["S", 0.7477, 0.3243, 0.9998], ["S", 0.7479, 0.3227, 0.1219], ["W", 0.2477, 0.9908, 0.0596], ["S", 0.915, 0.6582, 0.9995], ["S", 0.9155, 0.6588, 0.1222], ["W", 0.0826, 0.1584, 0.0597], ["S", 0.7484, 0.825, 0.9985], ["S", 0.7483, 0.8252, 0.1221], ["W", 0.2488, 0.4921, 0.0599], ["S", 0.9154, 0.158, 0.9987], ["S", 0.9169, 0.1588, 0.1212], ["W", 0.4134, 0.8237, 0.059], ["S", 0.0818, 0.4918, 0.9988], ["S", 0.0824, 0.4917, 0.122], ["W", 0.4156, 0.3256, 0.0601], ["S", 0.0811, 0.9913, 0.9981], ["S", 0.0826, 0.9923, 0.1213], ["W", 0.5817, 0.6588, 0.0603], ["S", 0.2493, 0.3254, 0.9983], ["S", 0.2489, 0.3257, 0.1216], ["W", 0.7484, 0.9912, 0.06], ["S", 0.4154, 0.6575, 0.9978], ["S", 0.4143, 0.6593, 0.1211], ["W", 0.5805, 0.1572, 0.0599], ["S", 0.2466, 0.8238, 0.9978], ["S", 0.2487, 0.8252, 0.1215], ["W", 0.7479, 0.4913, 0.0612], ["S", 0.4145, 0.1582, 0.9984], ["S", 0.4144, 0.1576, 0.1213], ["W", 0.9149, 0.8255, 0.0602], ["S", 0.5828, 0.4926, 0.9989], ["S", 0.5812, 0.4921, 0.1223], ["W", 0.9159, 0.325, 0.0602], ["S", 0.5819, 0.9914, 0.998], ["S", 0.5783, 0.989, 0.1206], ["O", 0.3305, 0.0961, 0.6268], ["Pr", 0.8706, 0.3053, 0.6024], ["B", 0.7443, 0.1719, 0.4779], ["Pr", 0.2474, 0.7586, 0.8006], ["O", 0.2842, 0.2407, 0.5035], ["O", 0.6069, 0.0628, 0.4877], ["O", 0.844, 0.2045, 0.5167], ["B", 0.4442, 0.3561, 0.8453], ["O", 0.6972, 0.8453, 0.4329], ["O", 0.9124, 0.3156, 0.899], ["O", 0.9533, 0.5092, 0.554], ["Pr", 0.3552, 0.5622, 0.6207], ["Pr", 0.6962, 0.2289, 0.2776], ["O", 0.7455, 0.0146, 0.7207], ["O", 0.5603, 0.5176, 0.2954], ["Pr", 0.8169, 0.4739, 0.8906], ["Pr", 0.2386, 0.9827, 0.3087], ["O", 0.0543, 0.7183, 0.4466], ["O", 0.0693, 0.572, 0.8616], ["O", 0.0596, 0.2347, 0.2866], ["Pr", 0.9215, 0.8389, 0.4326], ["O", 0.6301, 0.1488, 0.7095], ["O", 0.4775, 0.0437, 0.281], ["O", 0.3601, 0.2386, 0.8171], ["O", 0.2908, 0.9759, 0.5181], ["Pr", 0.1413, 0.8452, 0.6678], ["O", 0.355, 0.9438, 0.386], ["Pr", 0.4984, 0.3187, 0.6567], ["O", 0.3648, 0.7421, 0.4722], ["O", 0.7865, 0.399, 0.8093], ["Pr", 0.0942, 0.2434, 0.6875], ["Pr", 0.8271, 0.4762, 0.4381], ["Pr", 0.1425, 0.0543, 0.5634], ["O", 0.5327, 0.497, 0.5975], ["O", 0.4623, 0.4836, 0.8437], ["O", 0.0138, 0.8695, 0.2452], ["O", 0.0876, 0.6375, 0.7239], ["Pr", 0.0964, 0.2974, 0.4918], ["O", 0.7913, 0.8165, 0.5863], ["O", 0.4682, 0.7607, 0.3471], ["O", 0.0344, 0.798, 0.8029], ["Pr", 0.5586, 0.1887, 0.7921], ["O", 0.4247, 0.5614, 0.4604], ["Pr", 0.985, 0.3201, 0.3583], ["Pr", 0.9611, 0.325, 0.8062], ["O", 0.8355, 0.4155, 0.3393], ["O", 0.6672, 0.0165, 0.6075], ["O", 0.0724, 0.4647, 0.4339], ["Pr", 0.7161, 0.9137, 0.8078], ["O", 0.8739, 0.6849, 0.6719], ["B", 0.9351, 0.7994, 0.8375], ["O", 0.3075, 0.3943, 0.3648], ["O", 0.5809, 0.3202, 0.457], ["O", 0.3335, 0.3926, 0.6843], ["O", 0.2789, 0.5465, 0.5313], ["O", 0.369, 0.9832, 0.8478], ["O", 0.2949, 0.1851, 0.2482], ["O", 0.1267, 0.4896, 0.6625], ["Pr", 0.512, 0.4422, 0.5101], ["Pr", 0.4878, 0.0523, 0.574], ["Pr", 0.8624, 0.6386, 0.3027], ["O", 0.5248, 0.71, 0.6768], ["O", 0.9871, 0.8956, 0.3456], ["Pr", 0.5576, 0.6217, 0.3822], ["O", 0.7143, 0.7294, 0.7576], ["B", 0.7543, 0.1449, 0.7122], ["Pr", 0.4627, 0.5557, 0.755], ["O", 0.2645, 0.7234, 0.2433], ["Pr", 0.3739, 0.1152, 0.4451], ["O", 0.0994, 0.2121, 0.4067], ["O", 0.0559, 0.8106, 0.5819], ["Pr", 0.8201, 0.5898, 0.7544], ["O", 0.8815, 0.2644, 0.7041], ["O", 0.7322, 0.0515, 0.2278], ["Pr", 0.7883, 0.8463, 0.6729], ["O", 0.7571, 0.4502, 0.2338], ["B", 0.5805, 0.6302, 0.2654], ["O", 0.1146, 0.7172, 0.3124], ["B", 0.2252, 0.2552, 0.3815], ["B", 0.1312, 0.5415, 0.712], ["B", 0.1799, 0.6535, 0.2843], ["O", 0.0576, 0.2286, 0.5943], ["Pr", 0.7476, 0.9403, 0.5287], ["Pr", 0.1429, 0.0473, 0.7868], ["Pr", 0.5027, 0.844, 0.2619], ["O", 0.2705, 0.1606, 0.371], ["O", 0.0433, 0.1824, 0.779], ["O", 0.8379, 0.6737, 0.8585], ["Pr", 0.5962, 0.971, 0.3973], ["O", 0.3328, 0.8123, 0.6189], ["O", 0.7647, 0.0898, 0.3312], ["O", 0.6948, 0.7617, 0.2766], ["O", 0.5862, 0.4093, 0.74], ["O", 0.7718, 0.6246, 0.3844], ["O", 0.9729, 0.022, 0.4988], ["O", 0.6523, 0.3004, 0.5957], ["O", 0.1839, 0.5007, 0.7543], ["O", 0.7813, 0.2217, 0.4285], ["O", 0.7257, 0.1239, 0.818], ["O", 0.7556, 0.6128, 0.4936], ["O", 0.4715, 0.7833, 0.7815], ["O", 0.1694, 0.5348, 0.3078], ["B", 0.3583, 0.6194, 0.4874], ["Pr", 0.4902, 0.8986, 0.6909], ["Pr", 0.294, 0.3948, 0.2744], ["O", 0.0575, 0.0042, 0.6959], ["O", 0.5426, 0.3311, 0.881], ["Pr", 0.8191, 0.6166, 0.5814], ["Pr", 0.2211, 0.6886, 0.3933], ["O", 0.9342, 0.923, 0.8431], ["O", 0.3176, 0.9411, 0.7388], ["O", 0.4761, 0.6162, 0.2317], ["Pr", 0.163, 0.7167, 0.5294], ["Pr", 0.9033, 0.9997, 0.2873], ["H", 0.7565, 0.0618, 0.1913], ["H", 0.3515, 0.182, 0.2199], ["H", 0.6832, 0.455, 0.2151], ["H", 0.0344, 0.8655, 0.2088], ["H", 0.8421, 0.2174, 0.9026], ["H", 0.1053, 0.5374, 0.889], ["H", 0.4849, 0.241, 0.898], ["H", 0.3698, 0.9826, 0.8856]]}, "definitions": "The barrier for holes is the channel's valence edge less the insulator's, and that for electrons is the insulator's conduction edge less the channel's. By our own rule, the glass's valence edge passes over one filled level for every 20 anions, which in oxides usually puts it 0.2 to 0.7 eV under the highest, and with nitrogen can put it further. Its conduction edge passes over up to as many empty levels that are spread over fewer than ten atoms.", "run_times": ["r²SCAN and HSE06 on the channel in our DFT code, 2 runs (3 to 12 atoms): 22 to 28 s each on 16 vCPUs (AMD EPYC, Intel Xeon).", "melt, quench and vibrations of the glass with PET-MAD, 6 runs (100 atoms): 1,497 to 2,666 s each on 4 vCPUs (AMD EPYC).", "r²SCAN relaxation of the glass in our DFT code, 6 runs (100 atoms): 175 to 558 s each on 16 vCPUs (AMD EPYC).", "levels of the glass in our DFT code, once with HSE06 and twice with dielectric-dependent PBE0, 6 runs (100 atoms): 219 to 493 s each on 16 vCPUs (AMD EPYC, Intel Xeon).", "melt and quench of the film with PET-MAD, 16 runs (122 atoms): 858 to 2,752 s each on 4 vCPUs (AMD EPYC, Intel Xeon).", "relaxation of the sheet on the film with PET-MAD and D3, 16 runs (158 atoms): 400 to 830 s each on 4 vCPUs (AMD EPYC).", "r²SCAN+rVV10 relaxation of the stack in our DFT code, 16 runs (158 atoms): 98 to 205 s each on 16 vCPUs (AMD EPYC, Intel Xeon)."]}